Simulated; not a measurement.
{"formula": "Ba2MgBi2", "space_group": "Cmc2_1", "property": "point defect", "of": {"defect": "Bi vacancy", "site": ["Bi", "4a", 0, 0.4372, 0.7929]}, "method": {"name": "r²SCAN+rVV10 supercell at one k-point, searched from several starting structures in PBEsol, corrected for its size, and set against HSE06's band edges", "program": "VASP 6.6.1, with our DFT code for the band edges and the permittivity, and pydefect 0.10.1 for the correction", "known_error": "Seven anion vacancies' levels were 0.6 eV from measured ones on average; formation energies were 0.5 eV off for Schottky and Frenkel pairs, nearly all in halides, and a like calculation of neutral oxygen vacancies was 0.8 eV off."}, "notes": ["Charges from +3 to −1 were calculated, in a supercell of 50 atoms whose images lie 12.9 Å apart. There, at one mean-value k-point, away from Γ, VASP relaxed twelve defect structures with PBEsol, and then, with r²SCAN+rVV10, the best at each charge that the defect held. A relaxation stops, often at its first step in the second functional, once it is predicted to gain under 4 meV more in the first or 8 meV in the second, and that gain is counted. One that runs out of steps may have up to 50 meV left. The size correction (after Kumagai and Oba) uses a static permittivity of 16.1 to 16.4 by axis. Of two sites it is on the one that is lowest at a charge of +3, by 0.26 eV in PBEsol. Its other charges were started only there, and on another site its levels may differ.", "The remaining notes are on the crystal's structure and ground state.", "The ground state's two gaps alone don't show whether spin–orbit coupling has inverted the bands.", "Without spin–orbit coupling, the gap in r²SCAN+rVV10 of a compound of Pb, Bi or Po can be far wider than the real one, as it is in PbTe and Bi₂Te₃.", "With spin–orbit coupling a gap in r²SCAN+rVV10 is usually too narrow, unless the bands are inverted, so it needn't be nearer the real one than the gap without."], "caution": "Some of these results are doubtful; see the notes after them.", "structure": {"cell": {"a": 4.996, "b": 18.659, "c": 8.538}, "sites": [["Ba", "4a", 0, 0.0325, 0], ["Ba", "4a", 0, 0.205, 0.3254], ["Mg", "4a", 0, 0.4076, 0.148], ["Bi", "4a", 0, 0.1686, 0.7278], ["Bi", "4a", 0, 0.4372, 0.7929]], "relaxed_in": "r²SCAN+rVV10", "starting_structure": "a calculated one from the Open Quantum Materials Database"}, "values": {"host_band_gap_eV": 0.95, "stable_charges": [2, 1, 0], "transition_levels": [{"charges": "+2/+1", "above_valence_band_eV": 0.42, "below_conduction_band_eV": 0.54}, {"charges": "+1/0", "above_valence_band_eV": 0.9, "below_conduction_band_eV": 0.05}], "formation_energy_with_fermi_level_at_valence_band_top_eV": {"+2": 0.33, "+1": 0.74, "0": 1.65, "-1": 2.93}, "formation_energy_with_fermi_level_in_mid_gap_eV": 1.22, "growth_for_these_energies": {"favours_the_defect": "most", "chemical_potentials_from_elements_at_0_K_eV": {"Bi": -1.77}, "in_equilibrium_with": ["elemental Mg", "solid Ba₅Bi₃ from the Materials Project"]}, "opposite_growth": {"chemical_potentials_from_elements_at_0_K_eV": {"Bi": -0.38}, "in_equilibrium_with": ["solid BaMg₂Bi₂ from the Materials Project", "solid Ba₁₁Bi₁₀ (structure by analogy)"], "adds_to_formation_energy_eV": 1.39}, "unpaired_electrons": {"+2": 1, "+1": 0, "0": 1}, "capture_of_a_carrier": {"charge_before": 2, "captures": "electron", "zero_phonon_line_eV": 0.54, "relaxation_energy_eV": 0.2, "mean_phonon_energy_meV": 15, "huang_rhys_factor": 13.8, "classical_barrier_to_nonradiative_capture_eV": 0.14, "emission_peak_if_radiative_eV": 0.33, "emission_width_at_300_K_eV": 0.24}}, "ground_state": {"method": "r²SCAN+rVV10", "program": "our DFT code", "energy_above_hull_meV_per_atom": 0, "magnetic_order": "none"}, "notes_on_the_results": {"notes": ["Aligned by the mean electrostatic potential, HSE06's valence-band top lies 0.16 eV below r²SCAN+rVV10's, and its conduction-band bottom level with r²SCAN+rVV10's, whose gap is 0.79 eV with the supercell's settings. These values leave out spin–orbit coupling, which narrows the ground state's gap by 0.42 eV. Unless it is said below, a deep level stays put while those edges move, so its depth changes by that edge's shift.", "No negative state was found to be stable in the gap (though the crossing (0/−1) lies only 0.33 eV inside the conduction band).", "At a charge of +2, with one unpaired electron and 57% of the atoms' spin on five Ba and three Bi, its 2 nearest Mg (at first 3.08 to 3.15 Å away) move about 0.4 Å outwards, and its 6 nearest Ba (at first 3.54 to 3.65 Å away) move about 0.05 Å outwards. At a charge of +1, its 2 nearest Mg (at first 3.08 to 3.15 Å away) move about 0.1 Å outwards, and its 6 nearest Ba (at first 3.54 to 3.65 Å away) move by under 0.05 Å on average. At a charge of 0, with one unpaired electron and 41% of the atoms' spin on two Mg and two Ba, its 2 nearest Mg (at first 3.08 to 3.15 Å away) move by up to 0.1 Å outwards and 0.1 Å inwards, and its 6 nearest Ba (at first 3.54 to 3.65 Å away) move by up to 0.1 Å outwards and 0.2 Å inwards.", "At a charge of +2 the defect can capture an electron from the conduction-band bottom, which frees 0.54 eV. The atoms then move, by 3.4 amu^½ Å in mass-weighted distance, and give 0.20 eV to phonons, so the emission peaks at 0.33 eV. Of that relaxation, 0.06 eV is the correction for the cell's size, mostly for the ions' polarisation beyond it. The motion and its forces are only those within the cell. By the forces that set off that motion, the phonons' mean energy is 15 meV, and so the Huang–Rhys factor is 14. That makes the band 0.13 eV wide at half its height in the cold, and 0.24 eV at 300 K. The two states' parabolas cross 0.14 eV up, which is the classical barrier to capture without light. Any error in HSE06's gap passes into these energies. Stiff modes rule the phonons' mean energy, so the Huang–Rhys factor is a lower bound. In our tests in GaN, this method's emission peaks were 0.15 to 0.9 eV too low.", "These numbers aren't settled, and are only for information. With the Fermi level at the valence-band top, the formation energy came out at 0.82 eV at a charge of +3.", "Another form of this crystal is 3 meV per atom lower, so this one may be unstable to a distortion that this supercell can't hold."]}, "run_times": {"this_property": ["Our DFT code, r²SCAN single point, 2 runs (10 atoms): 17 s (24 k-points) and 34 s (144 k-points) on 4 vCPUs (AMD EPYC).", "Our DFT code, r²SCAN single point with band energies (10 atoms, 60 k-points, bands at 102 k-points): 25 s on 16 vCPUs (AMD EPYC).", "Our DFT code, r²SCAN single point with band energies (10 atoms, 60 k-points, bands at 11 k-points): 23 s on 4 vCPUs (AMD EPYC).", "Our DFT code, HSE06 single point with band energies (10 atoms, 48 k-points, bands at 2 k-points): 2.0 min on 32 vCPUs (AMD EPYC).", "Our DFT code, r²SCAN single point with band energies (10 atoms, 48 k-points, bands at 4 k-points): 14 s on 4 vCPUs (Intel Xeon).", "Our DFT code, r²SCAN DFPT Γ-point phonons, permittivity and Born charges with their ground state (10 atoms, 60 k-points, 540-point k-mesh for the density and further k-points of its own for the field's response): 3.2 min on 16 vCPUs (AMD EPYC).", "pydefect, finite-size charge corrections, 15 runs: 2 to 3 s each on 4 vCPUs, summing to 39 s.", "Its runs, timed or not, include those on the perfect crystal, and any on an element, but not those behind its hull of competing phases."]}}